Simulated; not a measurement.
{"formula": "HfSeS", "space_group": "P2_1/m", "property": "Bader charges", "method": {"name": "r²SCAN+rVV10, with Bader's analysis of the density", "program": "our DFT code", "known_error": "In our tests on over 100 crystals, our DFT code's and VASP's mean charges of an element differed by 0.01 e in the median, and by about 0.3 e at most, in perchlorates, where our DFT code's match a calculation with all the electrons."}, "notes": ["A Bader charge is not an oxidation state: in a salt it's usually smaller, and in an alloy it also counts how the atoms share the space.", "Our own script averages the atoms' charges, and gives any maximum of the density on a bond between two like atoms of a non-metal or metalloid to those atoms.", "The values leave out spin–orbit coupling.", "The remaining notes are on the crystal's structure and ground state.", "With spin–orbit coupling a gap in r²SCAN+rVV10 is usually too narrow, so it needn't be nearer the real one than the gap without."], "caution": "The crystal's structure or ground state is in some doubt; see the notes after the results.", "values": {"mean_charges_e": {"Hf": 2.16, "Se": -1.03, "S": -1.13}, "mean_basin_volumes_Å3": {"Hf": 12.5, "Se": 31.0, "S": 28.4}}, "structure": {"cell": {"a": 6.388, "b": 3.691, "c": 6.099, "beta": 90.73}, "sites": [["Hf", "2e", 0.2452, 0.25, 0.0035], ["Se", "2e", 0.5867, 0.25, 0.2583], ["S", "2e", 0.9137, 0.25, 0.7671]], "relaxed_in": "r²SCAN+rVV10", "starting_structure": "a calculated one from the Alexandria database"}, "ground_state": {"method": "r²SCAN+rVV10", "program": "our DFT code", "energy_above_hull_meV_per_atom": 2, "magnetic_order": "none"}, "notes_on_the_results": {"notes": ["The remaining notes are on the crystal's structure and ground state.", "At its size, the gap in r²SCAN+rVV10 is typically 20 to 40% too narrow, by our tests, and can be under half the real one."]}, "run_times": {"this_property": ["Our DFT code, r²SCAN+rVV10 single point with Bader charges (6 atoms, 240 k-points): 20 s on 4 vCPUs (AMD EPYC)."]}}